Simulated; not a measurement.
{"formula": "HfZrNiCu", "space_group": "Amm2", "property": "plasma frequency and Fermi velocity", "method": {"name": "r²SCAN", "program": "The DFT code and BoltzTraP2 26.3.1", "known_error": "In our tests on 28 metals, its plasma frequencies missed the measured ones by 13% in the median and were mostly too high, most of all in the magnets Fe and FeSn, at 1.7 and 2.6 times the measured."}, "notes": ["BoltzTraP2 interpolated the bands from 1283 irreducible k-points. The sums over the Fermi surface are at 300 K, without spin–orbit coupling. The plasma frequency is Drude's, unscreened. All electrons are taken to have one mean free path λ, which isn't calculated. Correlations that make electrons heavier are left out.", "These are the figures of the magnetic order that is given, and can change much with that order."], "caution": "The crystal's structure or ground state is in some doubt; see the notes after the results.", "structure": {"cell": {"a": 4.091, "b": 3.259, "c": 10.044}, "sites": [["Hf", "2a", 0, 0, 0], ["Zr", "2b", 0.5, 0, 0.2854], ["Ni", "2b", 0.5, 0, 0.5608], ["Cu", "2a", 0, 0, 0.7176]], "relaxed_in": "r²SCAN", "starting_structure": "a calculated one from the Alexandria database"}, "values": {"plasma_frequency_eV": 3.21, "rms_fermi_velocity_1e5_m_per_s": 3.07, "resistivity_times_mean_free_path_1e-16_ohm_m2": 15.7, "lowest_plasma_frequency_eV": 2.92, "highest_plasma_frequency_eV": 3.69, "resistivity_times_mean_free_path_along_best_axis_1e-16_ohm_m2": 13.1, "resistivity_times_mean_free_path_along_worst_axis_1e-16_ohm_m2": 18.4, "spin_polarisation_of_current_percent": -4}, "ground_state": {"method": "r²SCAN", "program": "dft", "energy_above_hull_meV_per_atom": 45, "magnetic_order": "ferromagnetic", "kind_of_order_is_decided_in_this_method": false}, "notes_on_the_results": {"notes": ["The plasma frequency is 3.69 eV along b, 2.96 along a and 2.92 along c, with a root mean square of 3.21.", "The resistivity times λ is 13.1 × 10⁻¹⁶ Ω m² along b, 16.6 along a and 18.4 along c, with a harmonic mean of 15.7.", "The mean plasma frequency is 2.23 eV for the majority spin and 2.31 eV for the minority spin, which add in squares. In these sums the two spins have 0.44 and 0.26 states per eV and atom, with root-mean-square velocities of 2.68 and 3.65 × 10⁵ m/s. With one relaxation time, the current's spin polarisation is 4%, in favour of the minority spin.", "The remaining notes are on the crystal's structure and ground state.", "The magnetic order is undecided, since a rougher run with opposed spins, which are slight within the atomic spheres, ended near or below parallel spins and wasn't followed up. DFT often gives a metal weak moments that the real one lacks, so this one's may not be real."]}, "run_times": {"this_property": ["r²SCAN single point with band energies, 6 runs (4 atoms, 3,072 k-points, spin-polarised): from 26 s (bands at 192 k-points) to 41 s (bands at 509 k-points) on 16 vCPUs (AMD EPYC), summing to 3.5 min.", "BoltzTraP2, band interpolation and Boltzmann transport, 3 runs (4 atoms, 9 bands): from 5 s (192 irreducible k-points) to 11 s (1,283 irreducible k-points) on 4 vCPUs (Intel Xeon), summing to 22 s.", "Together these used 57 vCPU-minutes."]}}